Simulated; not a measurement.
{"formula": "Sc3Ga3Al", "space_group": "C2/m", "property": "orbital make-up of the electronic states", "method": {"name": "r²SCAN, with Löwdin's projections of the states", "program": "our DFT code", "known_error": "In our tests on 61 crystals, our DFT code and VASP agreed within 0.05 eV on a centre and 1 point on a share nine times in ten, but another choice of orbitals often changes a share by 10 to 60% of itself, and typically moves a centre by 0.1 eV, or by 0.3 for an early metal's d and 0.7 for a metal's p."}, "notes": ["Our DFT code projects the states on free atoms' orbitals, made orthogonal by Löwdin's method, and our own script averages over energy, so counts and shares are approximate.", "A shell's centre is the mean energy of the middle 80% of its filled states, over all its element's atoms, and its marks are the means around their 10% and 90% points. Its count includes its share of the bonds, so a formally empty shell has one too.", "Energies are from the Fermi level, and states are counted down to −17 eV. A shell may have gaps between its marks, so its centre is a mean and needn't be a level. Weight in a distant band can pull a mark far out, and the centre too.", "Densities of states are of both spins, and are converged to about 5%, except beside narrow peaks and in dips. Those at the Fermi level are averaged over about 0.1 eV, so beside a steep edge they take in its tail.", "The rest of the states lies in shells that aren't named, such as most elements' outer s, or in no orbital, as between the atoms. Most metals' empty p shells aren't projected on, so their neighbours' counts and shares take in part of that weight.", "The d shell of Sc is wide enough to take in part of the neighbours' states, so its weight in the filled states and at the Fermi level can be too high."], "caution": "The crystal's structure or ground state is in some doubt; see the notes after the results.", "values": {"filled_shells": {"Sc 3d": {"electrons_per_atom": 1.8, "centre_eV": -1.45, "lower_mark_eV": -5.1, "upper_mark_eV": -0.2}, "Ga 4s": {"electrons_per_atom": 1.1, "centre_eV": -6.62, "lower_mark_eV": -9.1, "upper_mark_eV": -2.8}, "Ga 4p": {"electrons_per_atom": 2.6, "centre_eV": -2.55, "lower_mark_eV": -6.5, "upper_mark_eV": -0.7}, "Al 3p": {"electrons_per_atom": 2.2, "centre_eV": -3.61, "lower_mark_eV": -8.2, "upper_mark_eV": -0.9}}, "states_at_the_fermi_level_per_eV_per_atom": 0.52, "mean_states_per_eV_per_atom_in_ranges_from_the_fermi_level": {"−1.5 to 0 eV": 0.65, "−0.3 to 0 eV": 0.57, "0 to 0.3 eV": 0.56, "0 to 1.5 eV": 0.55}, "shares_at_the_fermi_level_percent": {"Sc 3d": 68, "Ga 4p": 19, "Al 3p": 6, "Ga 4s": 2, "the rest": 5}, "states_at_the_fermi_level_per_eV_per_atom_of_its_element": {"Sc 3d": 0.83, "Ga 4s": 0.025, "Ga 4p": 0.23, "Al 3p": 0.2}}, "structure": {"cell": {"a": 10.333, "b": 4.128, "c": 13.326, "beta": 109.62}, "sites": [["Sc", "4i", 0.0164, 0, 0.3739], ["Sc", "4i", 0.1049, 0, 0.9238], ["Sc", "4i", 0.2347, 0, 0.2228], ["Ga", "4i", 0.3739, 0, 0.4496], ["Ga", "4i", 0.385, 0, 0.9256], ["Ga", "4i", 0.4819, 0, 0.7738], ["Al", "4i", 0.2672, 0, 0.6065]], "relaxed_in": "r²SCAN", "starting_structure": "a calculated one from the Alexandria database"}, "ground_state": {"method": "r²SCAN", "program": "our DFT code", "energy_above_hull_meV_per_atom": 37, "magnetic_order": "antiferromagnetic"}, "notes_on_the_results": {"notes": ["Within 1.5 eV of the Fermi level the density of states, per eV and atom and averaged over about 0.1 eV, is highest (0.72) at −1.35 eV. Within 1.5 eV of the Fermi level it is lowest (0.41) at +1.35 eV.", "The remaining notes are on the crystal's structure and ground state.", "DFT often gives a metal weak moments that the real one lacks, so this one's may not be real."]}, "run_times": {"this_property": ["Our DFT code, r²SCAN single point with density of states (28 atoms, 243 k-points, 867-point k-mesh for the density of states, spin-polarised): 5.1 min on 16 vCPUs (AMD EPYC)."]}}